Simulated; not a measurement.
{"formula": "Hf2TiPdN", "space_group": "P4/mmm", "property": "Bader charges", "method": {"name": "r²SCAN, with Bader's analysis of the density", "program": "our DFT code", "known_error": "In our tests on over 100 crystals, our DFT code's and VASP's mean charges of an element differed by 0.01 e in the median, and by about 0.3 e at most, in perchlorates, where our DFT code's match a calculation with all the electrons."}, "notes": ["A Bader charge is not an oxidation state: in a salt it's usually smaller, and in an alloy it also counts how the atoms share the space.", "Our own script averages the atoms' charges, and gives any maximum of the density on a bond between two like atoms of a non-metal or metalloid to those atoms.", "Electrons between the atoms, as in an electride, count as an atom's unless the density has a maximum there.", "The values leave out spin–orbit coupling."], "structure": {"cell": {"a": 4.375, "c": 4.1}, "sites": [["Hf", "2e", 0, 0.5, 0.5], ["Ti", "1a", 0, 0, 0], ["Pd", "1c", 0.5, 0.5, 0], ["N", "1b", 0, 0, 0.5]], "relaxed_in": "r²SCAN", "starting_structure": "a calculated one from the Alexandria database"}, "values": {"mean_charges_e": {"Hf": 1.55, "Ti": 1.3, "Pd": -2.27, "N": -2.13}, "mean_basin_volumes_Å3": {"Hf": 14.3, "Ti": 11.1, "Pd": 27.3, "N": 11.5}}, "ground_state": {"method": "r²SCAN", "program": "our DFT code", "energy_above_hull_meV_per_atom": 104, "magnetic_order": "none"}, "run_times": {"this_property": ["Our DFT code, r²SCAN single point with Bader charges (5 atoms, 1,134 k-points): 16 s on 4 vCPUs (AMD EPYC)."]}}